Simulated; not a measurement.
{"step": "CH3CH2CH2CH3* → CH3CH2CH2CH2* + H*", "face": "Ir(111)", "about": "Part of a network of reactions for the thermal atomic layer deposition of Ir on itself. The slab was cut from the crystal at rev-vdW-DF2's lattice (a = 3.859 Å), and is 11.1 Å thick, with its lowest 67% of atoms held. In rev-vdW-DF2's tests of this slab with Cl, CO and an adatom, a finer k-mesh than the energies' moved an energy of adsorption by up to 0.02 eV (1.0%), a wider cell (where the site was the same) by 0.05 eV (2.3%), and more held layers by 0.06 eV (2.9%), where the percentages are of those energies' mean size.", "method": "Plane-wave PAW DFT in our DFT code. rev-vdW-DF2 made the structures and vibrations, from starts that learned potentials proposed, and r²SCAN+rVV10, optB88-vdW and RPBE are single points on those structures. optB88-vdW is close kin to rev-vdW-DF2, so their agreement shows little, and RPBE has no dispersion, so it binds large fragments too weakly. A star marks what is adsorbed. Each fragment is alone in its cell on a clean face, where a film that grows is crowded and rough. Energies are electronic, with no zero-point energy unless they say so. The slab is Ir96, with its lowest 64 atoms held, in a cell of 1.03 nm² by 30 Å, with a dipole correction. Its k-mesh is 2×2 shifted for structures and 3×3 shifted for energies, which are extrapolated from a Gaussian smearing of 0.2 eV. Each energy had a search for lower electronic states. rev-vdW-DF2's also tested for a magnet, and the other methods have spin only where it found one. Wavenumbers are with the slab held still, so by the reduced mass the stretch of a bond to one of its atoms is too low, by up to about half where that atom is much the lighter. Reactants and products are each at their lowest found, and apart, from runs that aren't among those timed here. Free molecules and solids were relaxed in rev-vdW-DF2 too, in cells and meshes of their own, and each method has one cutoff for them and the slab. Atoms count as bonded within 1.22 times the sum of their covalent radii plus 0.1 Å, and hollows of different stacking aren't told apart.", "search": "The learned potential PET-MAD began 18 scans and 40 guesses with the bonds half made, and refined the lowest, which it also tried at 24 other places. Another learned potential climbed from 32 copies of the lowest tops. DFT tried 3 of the lowest paths, and a lower one may exist. Moves between sites and conformers are taken to be faster than the step. One calculator jumped between all these structures, which is the likely cause of any warning on its trajectory's energy.", "known_errors": ["Against 15 barriers of small molecules on Ru, Rh, Ir and NiAl, derived from measurements (three are those of functionals that match molecular beams, one of them RPBE), the mean absolute error was 0.41 eV (46% of the mean size) in rev-vdW-DF2, 0.50 (55%) in r²SCAN+rVV10, 0.35 (39%) in optB88-vdW and 0.16 (18%) in RPBE. On average rev-vdW-DF2 put the 7 from the gas 0.56 eV (77%) too low, the 5 splittings on the surface 0.29 eV (31%) too low and the 3 recombinations 0.28 eV (22%) too high. In rev-vdW-DF2, 29 differences between them of over 0.2 eV (0.87 on average) were 58% off, and 86% had the right sign. So rev-vdW-DF2 missed our pass mark (0.2 eV and 25%, with differences under 50% off and 85% right in sign). RPBE met it. Trends between faces are barely tested. No measured case had a halogen, a precursor or a large ligand, or was on Mo or a silicide.", "A random 162 steps were searched again on PET-MAD alone, about three times as hard and from another seed. In rev-vdW-DF2 its top was over 0.1 eV lower (about 14% of a typical barrier) in 24, and that much higher in 11. Only 10 of the lower ones were converged saddles that lead to the products, and those were at most 0.5 eV lower.", "As a test of the program alone, VASP made r²SCAN+rVV10 single points on the same structures for 1099 steps of smaller fragments without spin. Its barriers differed from our DFT code's by a mean 0.004 eV (0.6% of their mean size), and by at most 0.03."], "outcome": "The top is a saddle that was converged on DFT's forces, with a negative curvature along its mode. DFT relaxations from its two sides gave the structures before and after it. Those could stop at 0.05 eV/Å, so either may be a shelf and no true minimum.", "top_above_the_reactants_eV": {"rev-vdW-DF2": 0.59, "r²SCAN+rVV10": 0.53, "optB88-vdW": 0.7, "RPBE": 0.81, "range": "0.28 eV, 43% of their mean size (0.17 eV without RPBE)"}, "top_above_the_free_molecule_eV": {"rev-vdW-DF2": 0.06, "r²SCAN+rVV10": -0.17, "optB88-vdW": 0.08, "RPBE": 1.21, "range": "1.38 eV, 363% of their mean size (0.25 eV without RPBE)", "signs": "differ"}, "reaction_energy_eV": {"rev-vdW-DF2": -0.13, "r²SCAN+rVV10": -0.24, "optB88-vdW": -0.06, "RPBE": 0.15, "range": "0.39 eV, 269% of their mean size (0.18 eV without RPBE)", "signs": "differ, but only by RPBE's"}, "rates": {"about": "By transition-state theory, at kT/h over the highest in free energy of the top and the two sides, with no tunnelling, diffusion or count of equivalent paths. Where two fragments meet, a constant is per site, and is to be multiplied by both coverages. The adsorbate's atoms vibrate harmonically on a rigid slab, with imaginary modes and those under 50 cm⁻¹ raised to that, which understates the entropy of what is loosely bound.", "°C": [200, 300, 400], "forward": {"rev-vdW-DF2_zero_point_change_to_the_top_eV": -0.12, "rev-vdW-DF2_prefactor_over_the_top_at_300_°C_per_s": "1.0e+12", "log10_rate_constant_per_s": {"rev-vdW-DF2": [7.0, 7.9, 8.5], "r²SCAN+rVV10": [7.6, 8.4, 8.9], "optB88-vdW": [5.8, 6.9, 7.7], "RPBE": [4.6, 5.9, 6.9], "range": [3.0, 2.5, 2.0], "range_without_RPBE": [1.8, 1.5, 1.2]}}, "backward": {"rev-vdW-DF2_zero_point_change_to_the_top_eV": -0.01, "rev-vdW-DF2_prefactor_over_the_top_at_300_°C_per_s": "9.6e+12", "log10_rate_constant_per_s": {"rev-vdW-DF2": [5.4, 6.8, 7.7], "r²SCAN+rVV10": [4.9, 6.3, 7.3], "optB88-vdW": [5.0, 6.4, 7.4], "RPBE": [6.0, 7.3, 8.1], "range": [1.1, 1.0, 0.8], "range_without_RPBE": [0.5, 0.5, 0.4]}}, "from_the_gas": {"about": "Of an ideal gas that is trapped at every collision, and then either leaves or takes this step, on 15 sites a nm².", "collisions_per_site_and_s_at_10_Pa": [11000.0, 9600.0, 8900.0], "log10_chance_per_collision": {"rev-vdW-DF2": [-3.3, -3.3, -3.3], "r²SCAN+rVV10": [-1.0, -1.4, -1.6], "optB88-vdW": [-3.6, -3.6, -3.5], "RPBE": [-15.6, -13.5, -11.9], "range": [14.6, 12.1, 10.3], "range_without_RPBE": [2.6, 2.2, 1.9]}}}, "in_rev-vdW-DF2": {"apart": {"CH3CH2CH2CH3*": "no bond to the slab", "CH3CH2CH2CH2*": "C to 1 Ir", "H*": "H to 1 Ir"}, "along_the_path": {"before": {"eV_against_the_top_on_the_structures_mesh": -0.59, "parting_C11–H13_Å": 1.12, "bonded": "no bond to the slab"}, "top": {"eV_against_the_top_on_the_structures_mesh": 0.0, "parting_C11–H13_Å": 1.53, "bonded": "C to 1 Ir; H to 1 Ir"}, "after": {"eV_against_the_top_on_the_structures_mesh": -0.47, "parting_C11–H13_Å": 2.52, "bonded": "C to 1 Ir; H to 3 Ir"}}, "at_the_top": {"bonds_to_the_slab_Å": {"C11–Ir(s)": [2.3], "H13–Ir(s)": [1.65]}, "own_bonds_Å": {"C1–C5": 1.52, "C5–C8": 1.52, "C8–C11": 1.52}, "bader_charge_e": 0.1, "bader_charges_e": {"C1": 0.03, "C5": 0.04, "C8": 0.05, "C11": -0.12}, "work_function_eV": {"clean": 5.75, "with_it": 4.84}, "d_band_centre_of_the_bonded_atoms_when_clean_eV": -2.13, "largest_move_of_a_slab_atom_Å": 0.17, "wavenumbers_cm-1": "867i 51 70 88 112 155 205 245 262 375 419 472 669 727 830 867 980 1007 1030 1062 1136 1165 1200 1233 1270 1330 1358 1362 1392 1397 1437 1438 1931 2564 2810 2891 2920 2931 2935 2983 3008 3011", "structure_Å": "C1 0.00 0.00 3.73; H2 0.94 -0.57 3.78; H3 -0.44 0.03 4.74; H4 -0.69 -0.56 3.08; C5 0.23 1.40 3.19; H6 0.99 1.95 3.78; H7 0.70 1.31 2.16; C8 -1.05 2.22 3.07; H9 -1.48 2.36 4.08; H10 -1.80 1.65 2.49; C11 -0.88 3.61 2.46; H12 -0.16 4.21 3.03; H13 0.30 3.64 1.49; H14 -1.82 4.18 2.45; Ir(s) -0.69 3.62 0.17"}}, "notes": ["In RPBE the reactant lies above the free molecule at this structure, so that method's rates here mean little.", "No barrier was sought between the gas and its adsorbed state."], "run_times": ["a search for a fragment's poses with the learned potential PET-MAD (110 atoms): 393 s on 16 vCPUs (AMD EPYC).", "a search for a step's saddles with the learned potential PET-MAD (110 atoms): 870 s on 16 vCPUs (AMD EPYC).", "rev-vdW-DF2 search for a saddle and its ends in our DFT code, with the learned potential PET-MAD choosing the steps (110 atoms): 985 s on 16 vCPUs (AMD EPYC).", "rev-vdW-DF2 relaxation of a slab in our DFT code (96 atoms): 58 s on 16 vCPUs (AMD EPYC).", "rev-vdW-DF2 single point on a slab in our DFT code, with a search for lower electronic states, 3 runs (96 to 110 atoms): 37 to 479 s each on 16 vCPUs (AMD EPYC).", "r²SCAN+rVV10 single point on a slab in our DFT code, with a search for lower electronic states, 2 runs (96 to 110 atoms): 256 to 276 s each on 16 vCPUs (AMD EPYC).", "optB88-vdW single point on a slab in our DFT code, with a search for lower electronic states, 2 runs (96 to 110 atoms): 70 to 113 s each on 16 vCPUs (AMD EPYC).", "RPBE single point on a slab in our DFT code, with a search for lower electronic states, 2 runs (96 to 110 atoms): 52 to 87 s each on 16 vCPUs (AMD EPYC).", "searches for saddles and their ends with a learned potential, and not DFT (110 atoms): 17 s on one shared H100.", "rev-vdW-DF2 force constants of an adsorbate by finite differences in our DFT code, 3 runs (110 atoms): 666 to 841 s each on 16 vCPUs (AMD EPYC)."]}